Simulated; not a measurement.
{"formula": "La2BiF11", "space_group": "Ibam", "property": "Bader charges", "method": {"name": "r²SCAN, with Bader's analysis of the density", "program": "our DFT code", "known_error": "In our tests on over 100 crystals, our DFT code's and VASP's mean charges of an element differed by 0.01 e in the median, and by about 0.3 e at most, in perchlorates, where our DFT code's match a calculation with all the electrons."}, "notes": ["Sites are numbered by element in the order of the structure's list, and are given only where an element's atoms differ by 0.05 e or more.", "A Bader charge is not an oxidation state: in a salt it's usually smaller, and in an alloy it also counts how the atoms share the space.", "Our own script averages the atoms' charges, and gives any maximum of the density on a bond between two like atoms of a non-metal or metalloid to those atoms.", "The values leave out spin–orbit coupling.", "The remaining notes are on the crystal's structure and ground state.", "The gap of a halide in r²SCAN is typically 25 to 35% too narrow, by our tests."], "values": {"mean_charges_e": {"La": 2.42, "Bi": 3.06, "F": -0.72}, "charges_of_unlike_sites_e": {"F1": -0.78, "F2": -0.77, "F3": -0.7, "F4": -0.7}, "mean_basin_volumes_Å3": {"La": 19.0, "Bi": 10.8, "F": 15.6}}, "structure": {"cell": {"a": 8.489, "b": 10.727, "c": 10.908}, "sites": [["La", "8j", 0.1418, 0.3175, 0], ["Bi", "4a", 0, 0, 0.25], ["F", "4d", 0.5, 0, 0], ["F", "8j", 0.1257, 0.7168, 0], ["F", "16k", 0.0857, 0.1558, 0.1514], ["F", "16k", 0.1909, 0.062, 0.3566]], "relaxed_in": "r²SCAN", "starting_structure": "a calculated one from the Alexandria database"}, "ground_state": {"method": "r²SCAN", "program": "our DFT code", "energy_above_hull_meV_per_atom": 93, "magnetic_order": "none"}, "notes_on_the_results": {"notes": ["The basins leave out 11% of the cell, where the density is under 0.001 electrons per bohr³."]}, "run_times": {"this_property": ["Our DFT code, r²SCAN single point with Bader charges (28 atoms, 96 k-points): 15 s on 16 vCPUs (AMD EPYC)."]}}